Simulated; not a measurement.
{"formula": "CuCo2O4", "space_group": "I4_1/amd", "property": "Bader charges", "method": {"name": "r²SCAN+U (U = 3 eV on Cu and 2.3 eV on Co), with Bader's analysis of the density", "program": "our DFT code", "known_error": "In our tests on over 100 crystals, our DFT code's and VASP's mean charges of an element differed by 0.01 e in the median, and by about 0.3 e at most, in perchlorates, where our DFT code's match a calculation with all the electrons."}, "notes": ["A Bader charge is not an oxidation state: in a salt it's usually smaller, and in an alloy it also counts how the atoms share the space.", "Our own script averages the atoms' charges, and gives any maximum of the density on a bond between two like atoms of a non-metal or metalloid to those atoms.", "The remaining notes are on the crystal's structure and ground state.", "A non-collinear magnetic order, of which none was calculated, may be lower.", "In our tests on ten oxides and oxychlorides of divalent Cu, the gap in r²SCAN with a U missed measured ones by 0.4 eV on average, and was from 1.0 too narrow to 0.4 too wide.", "r²SCAN+U can choose the wrong magnetic order, or give one to a crystal that really has none.", "Where Cu is beyond divalent, the gap and the moments can be false: r²SCAN with a U gave both to LaCuO₃, whose films are paramagnetic metals (Wang et al., arXiv:2504.07369, 2025).", "With a U, an order of the d orbitals can distort a crystal far more than it really does."], "structure": {"origin_choice": 2, "cell": {"a": 5.869, "c": 7.495}, "sites": [["Cu", "4a", 0, 0.75, 0.125], ["Co", "8d", 0, 0, 0.5], ["O", "16h", 0, 0.0407, 0.2478]], "relaxed_in": "r²SCAN+U (U = 3 eV on Cu and 2.3 eV on Co)", "starting_structure": "a calculated one from the Open Quantum Materials Database"}, "values": {"mean_charges_e": {"Cu": 1.23, "Co": 1.51, "O": -1.06}, "mean_basin_volumes_Å3": {"Cu": 10.2, "Co": 7.1, "O": 10.0}}, "ground_state": {"method": "r²SCAN+U", "program": "our DFT code", "energy_above_hull_meV_per_atom": 2, "magnetic_order": "antiferromagnetic"}, "notes_on_the_results": {"notes": ["The remaining notes are on the crystal's structure and ground state.", "The crystal's relaxation began in space group Fd-3m with 14 atoms in the primitive cell, and didn't keep that symmetry."]}, "run_times": {"this_property": ["Our DFT code, r²SCAN+U single point with Bader charges (28 atoms, 192 k-points, spin-polarised): 3.0 min on 16 vCPUs (AMD EPYC)."]}}